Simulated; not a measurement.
{"formula": "Sr3Ni3Zn", "space_group": "Cmcm", "property": "optical response and colour of a metal", "method": {"name": "r²SCAN", "program": "dft", "known_error": "In our tests on 21 metals, its reflectance near 633 nm missed the measured one by 4 percentage points in the median, but by 19 to 28 in copper, TiN and AuAl₂, and in an earlier test by 38 in VN."}, "notes": ["The spectrum is that of independent particles, without local fields or spin–orbit coupling. The free electrons' damping isn't calculated, but taken as 0.1 eV. The transitions between bands are smeared by 0.1 eV, and their lifetimes, which would smooth peaks and dips, are left out.", "A reflectance is a flat surface's at normal incidence, and the colour is that of its mirror reflection in daylight. They and ε are means over polarisations. The film is free-standing and has that mean ε, and the sunlight is AM1.5G. The sphere is far smaller than the wavelength, and a value for a range is a mean over photon energy. The dip is the lowest clear local minimum from 390 to 750 nm, and its place is only rough.", "The lowest plasmon is taken as the first energy at which ε₁ rises through zero with an ε₂ under 2, or under 5 if that zero is sharp. The strongest peak of energy loss can lie far higher. Over 8 eV ε₁ often grazes zero, so the plasmon can be many eV wide, and another zero could have counted. Its energy hasn't been tested against measurement."], "values": {"unscreened_plasma_energy_of_free_electrons_eV": 2.65, "least_unscreened_plasma_energy_over_polarisations_eV": 2.28, "polarisation_of_plasmon_and_onset": "along a", "lowest_plasmon_eV": 9.39, "interband_onset_eV": null, "reflectance_percent": {"450 nm": 50, "550 nm": 50, "633 nm": 52, "650 nm": 53}, "permittivity_at_633_nm": {"ε1": -2.9, "ε2": 15}, "dip_in_reflectance": {"wavelength_nm": 470, "reflectance_percent": 50}, "interband_ε2": {"0.5 eV": 62, "0.75 eV": 36, "1 eV": 24, "1.25 eV": 22, "1.5 eV": 19, "2 eV": 14, "3 eV": 10, "5 eV": 2.4}, "plasmonic_quality_−ε1/ε2_at_633_nm": 0.2, "colour_CIELAB": {"L*": 76, "a*": 2, "b*": 0, "C*": 2}, "sunlight_absorbed_by_an_opaque_piece_percent": 44, "daylight_through_a_10_nm_film_percent": 33, "width_of_hyperbolic_range_eV": 0.0, "absorption_of_a_small_sphere_in_water_um2_per_um3": {"400 to 700 nm": 21, "700 to 1350 nm": 7.1}, "mean_interband_ε2_from_800_to_2500_nm": 30}, "structure": {"cell": {"a": 4.34, "b": 10.981, "c": 13.302}, "sites": [["Sr", "4c", 0, 0.0137, 0.25], ["Sr", "8f", 0, 0.271, 0.606], ["Ni", "4c", 0, 0.3426, 0.25], ["Ni", "8f", 0, 0.4403, 0.081], ["Zn", "4a", 0, 0, 0]], "relaxed_in": "r²SCAN", "starting_structure": "a calculated one from the Alexandria database"}, "ground_state": {"method": "r²SCAN", "program": "dft", "energy_above_hull_meV_per_atom": 76, "magnetic_order": "none"}, "notes_on_the_results": {"notes": ["The free electrons' plasma energy is 2.65 eV (2.9 along a, 2.3 along b and 2.8 along c). The plasmon is given for light polarised along a, where the crystal conducts best. That polarisation's ε₁ first rises through zero at 5.97 eV, but with an ε₂ of 2.1 that is too damped to count as a plasmon. With such a loss a zero counts only if its width is under a fifth of its energy, and this one's width is more than that energy. The lowest zero that is sharp, or has little loss, is the plasmon at 9.39 eV. By axis, the lowest plasmons are: none under 8 eV (a zero at 5.97 eV is too damped) along a, none under 8 eV (a zero at 1.01 eV is too damped) along b and 6.93 eV along c.", "For light polarised along a, the ε₂ of the transitions between bands is already over 1 at 0.3 eV, the lowest energy that is looked at, so no onset is given. A clear window, in which it stays under 1 just above the plasmon, is looked for only where the plasmon lies under 5 eV.", "At 633 nm, by axis, ε is −4.6 + 16i along a, 0.49 + 12i along b and −4.6 + 16i along c. Depending on the polarisation, it reflects 56% along a, 44% along b and 56% along c, a contrast of 12 points.", "Between 0.5 and 5 eV, a small sphere of it in water absorbs with its most prominent peak at 4.90 eV, where its cross-section for each volume is 155 μm² per μm³ and ε is −2.3 + 2.4i for the polarisation that absorbs most. The sphere's plasmon needs ε₁ near −3.5 and a small ε₂.", "From 5.97 eV to 7.69 eV, ε₁ is negative for one polarisation and positive for another, and that is the widest of several such stretches. But to count as hyperbolic it has to be larger in size than ε₂ in both, and no such range is 0.05 eV wide. Within that stretch it comes nearest at 7.18 eV, where ε is −0.21 + 2.5i along a, −0.22 + 2.0i along b and 0.19 + 1.9i along c."]}, "run_times": {"this_property": ["r²SCAN single point with independent-particle optics (14 atoms, 192 k-points, 247 bands, k·p interpolation between the k-points): 5.9 min on 4 vCPUs (AMD EPYC)."]}}